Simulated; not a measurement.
{"formula": "AuGeTe", "space_group": "Pca2_1", "property": "electric field gradients and quadrupole couplings", "method": {"name": "r²SCAN", "program": "dft", "known_error": "These runs use's own PAW data, which differ from the ground state's."}, "notes": ["The gradients are for atoms at rest. Vzz is the tensor's principal value of largest size. A coupling is the size of eQVzz/h, for the isotope's tabulated quadrupole moment Q (Stone, IAEA, INDC(NDS)-0833, 2021).", "Spin–orbit coupling is left out, which can move the gradients at and beside Au and Te. In our tests it moved some heavy elements' by next to nothing, and Bi's in Bi₂Se₃ by over half."], "caution": "Some of these results are doubtful; see the notes after them.", "values": {"sites": {"Au": {"Vzz_1e21_V_per_m2": 4.04, "asymmetry": 0.79, "Vzz_axis": "at 14° to its shortest bond (to Ge)", "isotope": "197Au", "quadrupole_coupling_size_MHz": 53.4, "highest_NQR_line_MHz": 29.4}, "Ge": {"Vzz_1e21_V_per_m2": 4.13, "asymmetry": 0.29, "isotope": "73Ge", "quadrupole_coupling_size_MHz": 19.6, "highest_NQR_line_MHz": 3.24}, "Te": {"Vzz_1e21_V_per_m2": -6.55, "asymmetry": 0.64}}}, "structure": {"cell": {"a": 6.517, "b": 6.644, "c": 6.53}, "sites": [["Au", "4a", 0.0171, 0.2225, 0], ["Ge", "4a", 0.1173, 0.1228, 0.3738], ["Te", "4a", 0.1194, 0.635, 0.1123]], "relaxed_in": "r²SCAN", "starting_structure": "a calculated one from the Alexandria database"}, "ground_state": {"method": "r²SCAN", "program": "dft", "energy_above_hull_meV_per_atom": 44, "magnetic_order": "none"}, "notes_on_the_results": {"notes": ["At Au, a coarser mesh of k-points changes the gradient by 7%.", "By Löwdin's projections in the DFT code, Au's d orbitals hold 9.52 electrons, and dxy + dx²−y² − (dxz + dyz)/2 − dz² is −0.01, with z along the axis of Vzz. These counts move charge from anions to cations, so they compare only between sites with like neighbours, and to about 0.03 electron. A positive imbalance makes Vzz more positive, but uneven p orbitals, which aren't counted, often outweigh it.", "The gradient at Au is less sure than the known error says. Those of linear gold(I) were 11 to 38% too small, and those of square-planar gold(III) up to 1.9 mm/s off, most of all where the measured one is near zero.", "At Ge and Te, a coarser mesh of k-points may change the gradient by up to a quarter, or by 0.04 × 10²¹ V/m² where it is small.", "The remaining notes are on the crystal's structure and ground state.", "Another structure of this formula, one from Alexandria in space group Pmn2_1, lies 9 meV per atom below the crystal."]}, "run_times": {"this_property": ["r²SCAN single point with electric field gradients (12 atoms, 686 k-points): 3.2 min on 4 vCPUs (Intel Xeon).", "r²SCAN single point with electric field gradients on a coarser k-mesh as a check (12 atoms, 320 k-points): 2.8 min on 4 vCPUs (Intel Xeon).", "r²SCAN single point (12 atoms, 320 k-points): 32 s on 16 vCPUs (AMD EPYC).", "Together these used 32 vCPU-minutes."]}}